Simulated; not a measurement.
{"formula": "MgV2O6", "space_group": "Pbcn", "property": "surface energy and band edges", "of": {"face": "(1 1 0)", "termination": "O, with O at 0.40 Å and V at 0.59 Å beneath it as cut"}, "method": {"name": "r²SCAN on a slab, with HSE06 for the band edges that are marked so", "program": "dft", "known_error": "In our tests on ten faces, ionisation energies were on average 0.4 eV off in HSE06 and 0.8 in r²SCAN, and up to 1.1 and 1.7 too low (MgO), and seven faces' affinities 0.3 and 0.4 eV off on average, and up to 0.9 and 1.2; the surface energy is untested."}, "notes": ["The band edges are the crystal's own, and leave out the face's states in the gap.", "The cut breaks 11.4 Mg–O (2.16 Å) and 5.7 V–O (1.75 Å) bonds per nm², for the two new faces together.", "The slab is bare and stoichiometric. A learned potential (PET-OMat) chose its cut and starting positions, from which r²SCAN relaxed it, with its middle held. A reconstruction may have been missed.", "The remaining notes are on the crystal's structure and ground state.", "A real form can lie above another if it is made at high pressure or temperature. DFT can also misrank two forms, as r²SCAN puts rutile above anatase, and hcp Co above bcc.", "In our tests on thirteen oxides of pentavalent V, the gap in r²SCAN was from 13% narrower than the measured one to 30% wider, and more often wider."], "caution": "Some of these results are doubtful; see the notes after them.", "structure": {"cell": {"a": 13.548, "b": 5.57, "c": 4.8}, "sites": [["Mg", "4c", 0, 0.1825, 0.25], ["V", "8d", 0.1624, 0.3154, 0.7452], ["O", "8d", 0.0837, 0.1219, 0.6022], ["O", "8d", 0.0986, 0.401, 0.0476], ["O", "8d", 0.2464, 0.3617, 0.4021]], "relaxed_in": "r²SCAN", "starting_structure": "a calculated one from the Materials Project", "slab": {"atoms": 108, "thickness_A": 15.5, "surface_cell": {"a": 4.8, "b": 14.65, "gamma": 90.0}}}, "values": {"surface_energy_J_per_m2": 0.83, "ionisation_energy_eV": 8.65, "electron_affinity_eV": 6.16, "ionisation_energy_hse06_eV": 9.37, "electron_affinity_hse06_eV": 5.81, "gap_at_face_eV": 1.81, "filled_surface_states_above_valence_top_eV": 0.67, "tensile_surface_stress_averaged_over_directions_N_per_m": -0.1, "outer_atoms_move_out_from_slab_middle_A": {"O": 0.04}}, "ground_state": {"method": "r²SCAN", "program": "dft", "energy_above_hull_meV_per_atom": 21, "magnetic_order": "none"}, "notes_on_the_results": {"notes": ["Relaxing moves O atoms by up to 1.2 Å, so the values are of a face that has rearranged, and may no longer end as it was cut.", "Another cut of this face gives 0.83 J/m².", "The remaining notes are on the crystal's structure and ground state.", "The crystal lies 21 meV per atom above another structure of this formula, one built by analogy with a form of NiV₂O₆, in space group C2/c.", "Another structure of this formula, a measured one (COD 1522587) in space group C2/m, lies 8 meV per atom below the crystal."]}, "run_times": {"this_property": ["The learned potential PET-OMat, first guess at the structure, which DFT may not use (36 atoms): 11 s on 4 vCPUs (AMD EPYC).", "The learned potential PET-OMat, screening and relaxations of candidate slabs, 4 runs: from 2.7 min (at most 128 atoms, 1 face) to 11 min (at most 128 atoms, 10 faces) on 16 vCPUs (Intel Xeon), summing to 25 min.", "r²SCAN relaxation in a fixed cell, 8 runs (cell with vacuum): from 25 s (36 atoms, 12 k-points, 6 steps) to 98 s (108 atoms, 8 k-points, 7 steps) on 16 vCPUs (AMD EPYC), summing to 8.6 min.", "r²SCAN single point, 8 runs (cell with vacuum): from 12 s (72 atoms, 3 k-points) to 54 s (72 atoms, 10 k-points) on 16 vCPUs (AMD EPYC), summing to 5.2 min.", "r²SCAN single point, 7 runs: from 27 s (36 atoms, 9 k-points, cell with vacuum) to 59 s (36 atoms, 20 k-points, cell with vacuum) on 4 vCPUs (AMD EPYC), summing to 4.8 min.", "r²SCAN single point with band energies, 4 runs (cell with vacuum): from 76 s (72 atoms, 20 k-points, bands at 28 k-points) to 3.6 min (108 atoms, 10 k-points, bands at 22 k-points) on 16 vCPUs (AMD EPYC), summing to 8.3 min.", "r²SCAN single point with band energies, 2 runs (36 atoms, bands at 1 k-point): 19 s (24 k-points) and 24 s (30 k-points) on 4 vCPUs (AMD EPYC).", "HSE06 single point with band energies (36 atoms, 24 k-points, bands at 2 k-points): 56 s on 16 vCPUs (AMD EPYC).", "HSE06 single point, 4 runs (cell with vacuum): from 4.5 min (36 atoms, 9 k-points) to 10 min (72 atoms, 3 k-points) on 16 vCPUs (AMD EPYC), summing to 33 min.", "Together these used 22 vCPU-hours.", "These runs were for 4 cuts of its faces together."]}}